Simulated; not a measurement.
{"step": "NHN* → NH* + N*", "face": "Mo(110)", "about": "Part of a network of reactions for the thermal atomic layer deposition of Mo on itself. The slab was cut from the crystal at rev-vdW-DF2's lattice (a = 3.149 Å), and is 6.7 Å thick, with its lowest 50% of atoms held. In rev-vdW-DF2's tests of this slab with Cl, CO and an adatom, a finer k-mesh than the energies' moved an energy of adsorption by up to 0.03 eV (1.5%), a wider cell (where the site was the same) by 0.02 eV (0.8%), and more held layers by 0.02 eV (0.9%), where the percentages are of those energies' mean size. ", "method": "Plane-wave PAW DFT in our DFT code. rev-vdW-DF2 made the structures and vibrations, from starts that learned potentials proposed, and r²SCAN+rVV10, optB88-vdW and RPBE are single points on those structures. optB88-vdW is close kin to rev-vdW-DF2, so their agreement shows little, and RPBE has no dispersion, so it binds large fragments too weakly. A star marks what is adsorbed. Each fragment is alone in its cell on a clean face, where a film that grows is crowded and rough. Energies are electronic, with no zero-point energy unless they say so. The slab is Mo64, with its lowest 32 atoms held, in a cell of 1.12 nm² by 22.5 Å, with a dipole correction. Its k-mesh is 2×2 shifted for structures and 3×3 for energies, which are extrapolated from a Gaussian smearing of 0.2 eV. Each energy had a search for lower electronic states. rev-vdW-DF2's also tested for a magnet, and the other methods have spin only where it found one. Wavenumbers are with the slab held still, so by the reduced mass the stretch of a bond to one of its atoms is too low, by up to about half where that atom is much the lighter. Reactants and products are each at their lowest found, and apart, from runs that aren't among those timed here. Atoms count as bonded within 1.22 times the sum of their covalent radii plus 0.1 Å, and hollows of different stacking aren't told apart.", "search": "The learned potential PET-MAD began 18 scans and 40 guesses with the bonds half made, and refined the lowest, which it also tried at 24 other places. Another learned potential climbed from 32 copies of the lowest tops. DFT tried 2 of the lowest paths, and a lower one may exist. Moves between sites and conformers are taken to be faster than the step. One calculator jumped between all these structures, which is the likely cause of any warning on its trajectory's energy.", "known_errors": ["Against 15 barriers of small molecules on Ru, Rh, Ir and NiAl, derived from measurements (three are those of functionals that match molecular beams, one of them RPBE), the mean absolute error was 0.41 eV (46% of the mean size) in rev-vdW-DF2, 0.50 (55%) in r²SCAN+rVV10, 0.35 (39%) in optB88-vdW and 0.16 (18%) in RPBE. On average rev-vdW-DF2 put the 7 from the gas 0.56 eV (77%) too low, the 5 splittings on the surface 0.29 eV (31%) too low and the 3 recombinations 0.28 eV (22%) too high. In rev-vdW-DF2, 29 differences between them of over 0.2 eV (0.87 on average) were 58% off, and 86% had the right sign. So rev-vdW-DF2 missed our pass mark (0.2 eV and 25%, with differences under 50% off and 85% right in sign). RPBE met it. Trends between faces are barely tested. No measured case had a halogen, a precursor or a large ligand, or was on Mo or a silicide.", "A random 162 steps were searched again on PET-MAD alone, about three times as hard and from another seed. In rev-vdW-DF2 its top was over 0.1 eV lower (about 14% of a typical barrier) in 24, and that much higher in 11. Only 10 of the lower ones were converged saddles that lead to the products, and those were at most 0.5 eV lower.", "As a test of the program alone, VASP made r²SCAN+rVV10 single points on the same structures for 1099 steps of smaller fragments without spin. Its barriers differed from our DFT code's by a mean 0.004 eV (0.6% of their mean size), and by at most 0.03."], "outcome": "The top is a saddle that was converged on DFT's forces, with a negative curvature along its mode. DFT relaxations from its two sides gave the structures before and after it. Those could stop at 0.05 eV/Å, so either may be a shelf and no true minimum.", "top_above_the_reactants_eV": {"rev-vdW-DF2": 0.32, "r²SCAN+rVV10": 0.36, "optB88-vdW": 0.29, "RPBE": 0.33, "range": "0.07 eV, 22% of their mean size (0.07 eV without RPBE)"}, "reaction_energy_eV": {"rev-vdW-DF2": -2.15, "r²SCAN+rVV10": -2.31, "optB88-vdW": -2.2, "RPBE": -2.16, "range": "0.16 eV, 7% of their mean size (0.16 eV without RPBE)", "signs": "agree"}, "rates": {"about": "By transition-state theory, at kT/h over the highest in free energy of the top and the two sides, with no tunnelling, diffusion or count of equivalent paths. Where two fragments meet, a constant is per site, and is to be multiplied by both coverages. The adsorbate's atoms vibrate harmonically on a rigid slab, with imaginary modes and those under 50 cm⁻¹ raised to that, which understates the entropy of what is loosely bound.", "°C": [200, 300, 400], "forward": {"rev-vdW-DF2_zero_point_change_to_the_top_eV": -0.06, "rev-vdW-DF2_prefactor_over_the_top_at_300_°C_per_s": "1.1e+13", "log10_rate_constant_per_s": {"rev-vdW-DF2": [10.2, 10.8, 11.2], "r²SCAN+rVV10": [9.8, 10.5, 10.9], "optB88-vdW": [10.5, 11.0, 11.4], "RPBE": [10.2, 10.7, 11.1], "range": [0.7, 0.5, 0.5], "range_without_RPBE": [0.7, 0.5, 0.5]}}, "backward": {"rev-vdW-DF2_zero_point_change_to_the_top_eV": -0.02, "rev-vdW-DF2_prefactor_over_the_top_at_300_°C_per_s": "9.7e+12", "log10_rate_constant_per_s": {"rev-vdW-DF2": [-13.2, -8.6, -5.3], "r²SCAN+rVV10": [-15.3, -10.3, -6.8], "optB88-vdW": [-13.5, -8.8, -5.6], "RPBE": [-13.3, -8.7, -5.4], "range": [2.1, 1.7, 1.5], "range_without_RPBE": [2.1, 1.7, 1.5]}}}, "in_rev-vdW-DF2": {"apart": {"NHN*": "N to 3 Mo; N to 2 Mo", "NH*": "N to 3 Mo", "N*": "N to 3 Mo"}, "along_the_path": {"before": {"eV_against_the_top_on_the_structures_mesh": -0.31, "parting_N1–N2_Å": 1.43, "bonded": "N to 3 Mo; N to 2 Mo"}, "top": {"eV_against_the_top_on_the_structures_mesh": 0.0, "parting_N1–N2_Å": 1.79, "bonded": "N to 3 Mo; N to 2 Mo"}, "after": {"eV_against_the_top_on_the_structures_mesh": -2.44, "parting_N1–N2_Å": 3.27, "bonded": "N to 3 Mo; N to 4 Mo"}}, "at_the_top": {"bonds_to_the_slab_Å": {"N1–Mo(s)": [1.97, 2.07, 2.25], "N2–Mo(s)": [2.03, 2.1]}, "own_bonds_Å": {"N1–N2": 1.79, "N2–H3": 1.02}, "bader_charge_e": -1.5, "bader_charges_e": {"N1": -0.97, "N2": -0.94, "H3": 0.41}, "work_function_eV": {"clean": 4.84, "with_it": 4.62}, "d_band_centre_of_the_bonded_atoms_when_clean_eV": -0.21, "largest_move_of_a_slab_atom_Å": 0.12, "wavenumbers_cm-1": "582i 164 322 387 489 539 657 894 3396", "structure_Å": "N1 0.00 0.00 1.27; N2 -0.79 1.58 1.54; H3 -0.74 1.63 2.56; Mo(s) -1.33 -0.81 0.07; Mo(s) 1.50 -0.77 0.08; Mo(s) 0.60 1.81 0.08; Mo(s) -2.28 1.85 0.09"}}, "run_times": ["a search for a fragment's poses with the learned potential PET-MAD (67 atoms): 155 s on 16 vCPUs (AMD EPYC).", "a search for a step's saddles with the learned potential PET-MAD (67 atoms): 577 s on 16 vCPUs (AMD EPYC).", "rev-vdW-DF2 search for a saddle and its ends in our DFT code, with the learned potential PET-MAD choosing the steps (67 atoms): 517 s on 16 vCPUs (AMD EPYC).", "rev-vdW-DF2 relaxation of a slab in our DFT code (64 atoms): 29 s on 16 vCPUs (AMD EPYC).", "rev-vdW-DF2 single point on a slab in our DFT code, with a search for lower electronic states, 3 runs (64 to 67 atoms): 19 to 316 s each on 16 vCPUs (AMD EPYC).", "r²SCAN+rVV10 single point on a slab in our DFT code, with a search for lower electronic states, 2 runs (64 to 67 atoms): 123 to 158 s each on 16 vCPUs (AMD EPYC).", "optB88-vdW single point on a slab in our DFT code, with a search for lower electronic states, 2 runs (64 to 67 atoms): 37 to 52 s each on 16 vCPUs (AMD EPYC).", "RPBE single point on a slab in our DFT code, with a search for lower electronic states, 2 runs (64 to 67 atoms): 32 to 41 s each on 16 vCPUs (AMD EPYC).", "searches for saddles and their ends with a learned potential, and not DFT (67 atoms): 12 s on one shared H100.", "rev-vdW-DF2 force constants of an adsorbate by finite differences in our DFT code (67 atoms): 248 s on 16 vCPUs (AMD EPYC)."]}